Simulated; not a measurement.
{"formula": "C16H19NO2", "space_group": "P2_1", "property": "electric field gradients and quadrupole couplings", "method": {"name": "r²SCAN+rVV10", "program": "dft", "known_error": "In our tests on 74 crystals, 83 quadrupole couplings of various elements lay typically 10% from the measured ones, and within 25% four times in five, though small ones can be far off."}, "notes": ["The gradients are for atoms at rest. Vzz is the tensor's principal value of largest size. A coupling is the size of eQVzz/h, for the isotope's tabulated quadrupole moment Q (Stone, IAEA, INDC(NDS)-0833, 2021). A site's number counts its element's sites in the structure's order.", "Our tests had no ²H, and no ¹⁴N in a molecule. Where water or a CH₃, NH₃ or NH₄ group turns, a measured coupling is an average, and can be far smaller.", "The remaining notes are on the crystal's structure and ground state.", "In a crystal of molecules, the gap in r²SCAN+rVV10 was typically 35 to 45% narrower than by G₀W₀ in our tests."], "caution": "Some of these results are doubtful; see the notes after them.", "structure": {"cell": {"a": 11.228, "b": 5.704, "c": 11.412, "beta": 117.45}, "sites": [["C", "2a", 0.0179, 0.0199, 0.1815], ["C", "2a", 0.0032, 0.3035, 0.881], ["C", "2a", 0.0681, 0.5961, 0.7693], ["C", "2a", 0.1092, 0.1627, 0.8923], ["C", "2a", 0.17, 0.5, 0.4566], ["C", "2a", 0.1764, 0.4589, 0.7832], ["C", "2a", 0.195, 0.2394, 0.8432], ["C", "2a", 0.215, 0.2956, 0.5528], ["C", "2a", 0.2725, 0.5483, 0.4311], ["C", "2a", 0.2809, 0.5583, 0.7483], ["C", "2a", 0.3012, 0.1578, 0.5052], ["C", "2a", 0.31, 0.5108, 0.1428], ["C", "2a", 0.3834, 0.3758, 0.5084], ["C", "2a", 0.4001, 0.6418, 0.8758], ["C", "2a", 0.4341, 0.4537, 0.6564], ["C", "2a", 0.4309, 0.8455, 0.2539], ["H", "2a", 0.063, 0.7449, 0.0797], ["H", "2a", 0.0525, 0.7666, 0.7222], ["H", "2a", 0.0791, 0.6024, 0.4256], ["H", "2a", 0.101, 0.129, 0.191], ["H", "2a", 0.1262, -0.0056, 0.9416], ["H", "2a", 0.1385, 0.2007, 0.5668], ["H", "2a", 0.2445, 0.0887, 0.4059], ["H", "2a", 0.2377, 0.7131, 0.6841], ["H", "2a", 0.2495, 0.5088, 0.1949], ["H", "2a", 0.2815, 0.6973, 0.3771], ["H", "2a", 0.2566, 0.6032, 0.0493], ["H", "2a", 0.2792, 0.1327, 0.853], ["H", "2a", 0.333, 0.3328, 0.1271], ["H", "2a", 0.3592, 0.0206, 0.5744], ["H", "2a", 0.3647, 0.7601, 0.9283], ["H", "2a", 0.4508, 0.6436, 0.664], ["H", "2a", 0.4628, 0.3572, 0.4793], ["H", "2a", 0.4489, 0.4926, 0.9402], ["H", "2a", 0.4735, 0.737, 0.8566], ["O", "2a", 0.3258, 0.9504, 0.2185], ["O", "2a", 0.4377, 0.622, 0.223], ["N", "2a", 0.3237, 0.3812, 0.6831]], "relaxed_in": "r²SCAN+rVV10", "starting_structure": "a measured one from the Crystallography Open Database"}, "values": {"sites": {"C1": {"Vzz_1e21_V_per_m2": 3.16, "asymmetry": 0.08}, "C2": {"Vzz_1e21_V_per_m2": 2.98, "asymmetry": 0.1}, "C3": {"Vzz_1e21_V_per_m2": 2.78, "asymmetry": 0.17}, "C4": {"Vzz_1e21_V_per_m2": 3.07, "asymmetry": 0.12}, "C5": {"Vzz_1e21_V_per_m2": 2.52, "asymmetry": 0.58}, "C6": {"Vzz_1e21_V_per_m2": 2.85, "asymmetry": 0.34}, "C7": {"Vzz_1e21_V_per_m2": 2.73, "asymmetry": 0.12}, "C8": {"Vzz_1e21_V_per_m2": 2.3, "asymmetry": 0.44}, "C9": {"Vzz_1e21_V_per_m2": 2.54, "asymmetry": 0.7}, "C10": {"Vzz_1e21_V_per_m2": 1.83, "asymmetry": 0.25}, "C11": {"Vzz_1e21_V_per_m2": 1.08, "asymmetry": 0.97}, "C12": {"Vzz_1e21_V_per_m2": 5.1, "asymmetry": 0.09}, "C13": {"Vzz_1e21_V_per_m2": 1.15, "asymmetry": 0.56}, "C14": {"Vzz_1e21_V_per_m2": 0.72, "asymmetry": 0.26}, "C15": {"Vzz_1e21_V_per_m2": 1.43, "asymmetry": 0.89}, "C16": {"Vzz_1e21_V_per_m2": -3.66, "asymmetry": 0.96}, "H1": {"Vzz_1e21_V_per_m2": 2.91, "asymmetry": 0.05, "isotope": "2H", "quadrupole_coupling_size_MHz": 0.201, "highest_NQR_line_MHz": 0.153}, "H2": {"Vzz_1e21_V_per_m2": 2.86, "asymmetry": 0.06, "isotope": "2H", "quadrupole_coupling_size_MHz": 0.198, "highest_NQR_line_MHz": 0.151}, "H3": {"Vzz_1e21_V_per_m2": 2.93, "asymmetry": 0.04, "isotope": "2H", "quadrupole_coupling_size_MHz": 0.203, "highest_NQR_line_MHz": 0.154}, "H4": {"Vzz_1e21_V_per_m2": 2.86, "asymmetry": 0.04, "isotope": "2H", "quadrupole_coupling_size_MHz": 0.198, "highest_NQR_line_MHz": 0.15}, "H5": {"Vzz_1e21_V_per_m2": 2.89, "asymmetry": 0.06, "isotope": "2H", "quadrupole_coupling_size_MHz": 0.2, "highest_NQR_line_MHz": 0.153}, "H6": {"Vzz_1e21_V_per_m2": 2.82, "asymmetry": 0.03, "isotope": "2H", "quadrupole_coupling_size_MHz": 0.195, "highest_NQR_line_MHz": 0.147}, "H7": {"Vzz_1e21_V_per_m2": 2.81, "asymmetry": 0.02, "isotope": "2H", "quadrupole_coupling_size_MHz": 0.194, "highest_NQR_line_MHz": 0.147}, "H8": {"Vzz_1e21_V_per_m2": 2.5, "asymmetry": 0.03, "isotope": "2H", "quadrupole_coupling_size_MHz": 0.173, "highest_NQR_line_MHz": 0.131}, "H9": {"Vzz_1e21_V_per_m2": 2.74, "asymmetry": 0.1, "isotope": "2H", "quadrupole_coupling_size_MHz": 0.189, "highest_NQR_line_MHz": 0.147}, "H10": {"Vzz_1e21_V_per_m2": 2.9, "asymmetry": 0.04, "isotope": "2H", "quadrupole_coupling_size_MHz": 0.2, "highest_NQR_line_MHz": 0.152}, "H11": {"Vzz_1e21_V_per_m2": 2.75, "asymmetry": 0.09, "isotope": "2H", "quadrupole_coupling_size_MHz": 0.19, "highest_NQR_line_MHz": 0.147}, "H12": {"Vzz_1e21_V_per_m2": 2.86, "asymmetry": 0.05, "isotope": "2H", "quadrupole_coupling_size_MHz": 0.198, "highest_NQR_line_MHz": 0.151}, "H13": {"Vzz_1e21_V_per_m2": 2.81, "asymmetry": 0.11, "isotope": "2H", "quadrupole_coupling_size_MHz": 0.194, "highest_NQR_line_MHz": 0.151}, "H14": {"Vzz_1e21_V_per_m2": 2.8, "asymmetry": 0.0, "isotope": "2H", "quadrupole_coupling_size_MHz": 0.193, "highest_NQR_line_MHz": 0.145}, "H15": {"Vzz_1e21_V_per_m2": 2.82, "asymmetry": 0.03, "isotope": "2H", "quadrupole_coupling_size_MHz": 0.195, "highest_NQR_line_MHz": 0.148}, "H16": {"Vzz_1e21_V_per_m2": 2.62, "asymmetry": 0.03, "isotope": "2H", "quadrupole_coupling_size_MHz": 0.181, "highest_NQR_line_MHz": 0.137}, "H17": {"Vzz_1e21_V_per_m2": 2.81, "asymmetry": 0.02, "isotope": "2H", "quadrupole_coupling_size_MHz": 0.194, "highest_NQR_line_MHz": 0.146}, "H18": {"Vzz_1e21_V_per_m2": 2.8, "asymmetry": 0.02, "isotope": "2H", "quadrupole_coupling_size_MHz": 0.193, "highest_NQR_line_MHz": 0.146}, "H19": {"Vzz_1e21_V_per_m2": 2.82, "asymmetry": 0.03, "isotope": "2H", "quadrupole_coupling_size_MHz": 0.195, "highest_NQR_line_MHz": 0.148}, "O1": {"Vzz_1e21_V_per_m2": -15.1, "asymmetry": 0.04, "isotope": "17O", "quadrupole_coupling_size_MHz": 9.34, "highest_NQR_line_MHz": 2.8}, "O2": {"Vzz_1e21_V_per_m2": 15.4, "asymmetry": 0.32, "isotope": "17O", "quadrupole_coupling_size_MHz": 9.53, "highest_NQR_line_MHz": 2.81}, "N": {"Vzz_1e21_V_per_m2": -11.9, "asymmetry": 0.09, "Vzz_axis": "at 72° to its shortest bond (to C)", "isotope": "14N", "quadrupole_coupling_size_MHz": 5.88, "highest_NQR_line_MHz": 4.54}}}, "ground_state": {"method": "r²SCAN+rVV10", "program": "dft", "energy_above_hull_meV_per_atom": 192, "magnetic_order": "none"}, "notes_on_the_results": {"notes": ["Among the atoms of N, Vzz lies along 2 different directions.", "By Löwdin's projections, N's p orbital along the axis of Vzz holds 1.69 electrons, and the two across it 1.12 each on average. These counts move charge from anions to cations, so they compare only between sites with like neighbours, and to about 0.03 electron. In our tests such counts followed large changes of a gradient, but not always those of about 10%.", "Where the asymmetry is near 1, Vzz's sign and axis say little.", "The remaining notes are on the crystal's structure and ground state.", "Its volume ends 5% smaller than in the measured structure from which it began. The calculation leaves out thermal and zero-point expansion."]}, "run_times": {"this_property": ["r²SCAN+rVV10 single point with electric field gradients (76 atoms, 64 k-points): 27 s on 16 vCPUs (AMD EPYC).", "r²SCAN+rVV10 single point (76 atoms, 64 k-points): 39 s on 16 vCPUs (AMD EPYC).", "Together these used 18 vCPU-minutes."]}}